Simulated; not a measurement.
{"formula": "KSnF3", "space_group": "P-1", "property": "effective masses", "method": {"name": "r²SCAN without spin–orbit coupling or phonons, as the bare bands' conductivity masses, averaged over each edge's carriers at 300 K", "program": "The DFT code and BoltzTraP2 26.3.1"}, "notes": ["A carrier's mass is the harmonic mean over directions.", "The distance to the next band is the least at one k-point, among the states within 0.1 eV of the edge.", "Coordinates of k are in the reciprocal axes of the conventional cell.", "The remaining notes are on the crystal's structure and ground state.", "The gap of a halide in r²SCAN is typically 25 to 35% too narrow, by our tests."], "caution": "Some of these results are doubtful; see the notes after them.", "values": {"electron_mass_mₑ": 3.1, "electron_masses_by_direction_mₑ": {"at 11° from a": 1.7, "at 12° from b": 2.9, "at 11° from the normal to the ab plane": 21}, "electron_density_of_states_mass_mₑ": 4.8, "effective_density_of_conduction_states_at_300_K_per_cm3": 2.6e+20, "conduction_bottom_at": "near k = (0.14, 0.14, −0.26)", "distance_to_the_next_conduction_band_eV": 0.08, "hole_mass_mₑ": 3.6, "hole_masses_by_direction_mₑ": {"at 17° from a": 2.0, "at 17° from the normal to the ac plane": 3.4, "at 3° from the normal to the ab plane": 20}, "hole_density_of_states_mass_mₑ": 3.3, "effective_density_of_valence_states_at_300_K_per_cm3": 1.5e+20, "valence_top_at": "zone-boundary point k = (0, 0.5, 0)", "distance_to_the_next_valence_band_eV": 0.27}, "structure": {"cell": {"a": 7.997, "b": 9.964, "c": 10.246, "alpha": 80.92, "beta": 72.6, "gamma": 73.89}, "sites": [["K", "2i", 0.0451, 0.3815, 0.3612], ["K", "2i", 0.2391, 0.5193, 0.9889], ["K", "2i", 0.244, 0.0102, 0.4895], ["K", "2i", 0.4468, 0.6506, 0.6086], ["Sn", "2i", 0.0378, 0.1215, 0.1449], ["Sn", "2i", 0.2326, 0.248, 0.7454], ["Sn", "2i", 0.2909, 0.7142, 0.257], ["Sn", "2i", 0.4736, 0.8557, 0.8701], ["F", "2i", 0.0508, 0.6343, 0.2341], ["F", "2i", 0.0623, 0.324, 0.0792], ["F", "2i", 0.0877, 0.8633, 0.3602], ["F", "2i", 0.1119, 0.8131, 0.6665], ["F", "2i", 0.2297, 0.778, 0.8951], ["F", "2i", 0.2413, 0.2743, 0.5429], ["F", "2i", 0.2444, 0.1389, 0.2463], ["F", "2i", 0.2632, 0.5767, 0.4273], ["F", "2i", 0.2671, 0.4455, 0.7401], ["F", "2i", 0.42, 0.3545, 0.1663], ["F", "2i", 0.4541, 0.7856, 0.3582], ["F", "2i", 0.4463, 0.9056, 0.6745]], "relaxed_in": "r²SCAN", "starting_structure": "a measured one from the Crystallography Open Database"}, "ground_state": {"method": "r²SCAN", "program": "dft", "energy_above_hull_meV_per_atom": 0, "magnetic_order": "none"}, "notes_on_the_results": {"on_the_method": {"known_error": "We have no test on bands as narrow as its electrons' and holes', whose masses depend strongly on the functional, and whose real carriers often hop as small polarons."}}, "run_times": {"this_property": ["r²SCAN single point with band energies, 6 runs (40 atoms, 18 k-points): from 10 s (bands at 1 k-point) to 2.0 min (bands at 279 k-points) on 16 vCPUs (AMD EPYC), summing to 7.5 min.", "BoltzTraP2, band interpolation and Boltzmann transport (40 atoms, 7 bands, 553 irreducible k-points): 5 s on 4 vCPUs (AMD EPYC).", "Together these used 2.0 vCPU-hours."]}}